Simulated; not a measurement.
{"property": "core-level binding energies and their shifts (XPS)", "surface": "bare amorphous InGaZnO₄", "species": "BCl3 (boron trichloride), after a reaction on the surface. It is split into BCl2 (bonded to the surface's O and Zn) and Cl (bonded to the surface's Ga). Within the adsorbate 1 B–Cl bond opened. Within the slab 1 Ga–O bond opened.", "structure_from": "r²SCAN+rVV10 in our DFT code relaxed it, after a search with a learned potential. That search was for the whole adsorbate and met this product on the way, so other products may lie lower, and the barrier to it wasn't calculated. In that functional it lies at -3.30 eV from the clean slab and the free adsorbate.", "series": ["Core levels of the products of the adsorption of chlorinating gases on bare amorphous InGaZnO₄, changing the gas", "Core levels of the products of the adsorption of the compounds MCl3 on bare amorphous InGaZnO₄, changing the central atom M"], "slab": "The slab was cut from a glass that the learned potential PET-MAD-S 1.6 quenched from the melt, and that r²SCAN+rVV10 relaxed to zero stress. Its lower part is held, and carries three split water molecules. That potential placed the water, and annealed the slab, and r²SCAN+rVV10 then chose among several forms. Here its cell has 51 O, 12 Zn, 12 In, 12 Ga, 6 H, B and 3 Cl in all, on 1.16 nm², which makes 0.86 of the added species per nm². This is one patch of 1.2 nm² of one glass, whose sites differ from each other and from other patches'.", "definition": "A binding energy is the energy that takes one electron out of that atom's core shell, with the other electrons relaxed and the nuclei held, as in the main line of an X-ray photoelectron spectrum (XPS). It counts from the clean face's vacuum level, with the substrate's own lines held where they are on the clean face, as spectra are aligned in practice. A measured spectrum counts from the sample's Fermi level, and so lies several eV lower, so it's the distances between the lines here, the substrate's included, that compare with one. A shift is this line less the other, so that a positive one is a higher binding energy. Its initial-state part is the change in the depth of the shell's Kohn–Sham level without a hole, and its final-state part is the rest, which is negative where the hole is better screened. Satellites, multiplets and vibrations are left out.", "method": "Plane-wave PAW DFT in VASP 6.6.1, in r²SCAN, HSE06 and PBEsol, all on that one structure, with a cutoff of 450 eV, real-space projectors, Gaussian smearing of 0.05 eV, the Γ point, and the Coulomb kernel cut off across the vacuum. The PAW files are O, Zn, In_d, Ga_d, H, B and Cl_GW. Each energy is the difference of two self-consistent total energies, with and without the hole (ΔSCF). The hole is spherical and has no spin, and the rest of the core is frozen. The runs have no spin. The electron leaves the slab. Our own classical correction turns the thin slab, with a hole in every cell, into a thick solid with one hole. It treats the hole as a charge in a layered dielectric (after Komsa and Pasquarello, Phys. Rev. Lett. 110, 095505, 2013), whose permittivity is the slab's own answer to a field in r²SCAN. With a hole the bands' fillings are held, with few or no empty bands, so VASP's warnings of too few bands and of their order are expected. The energy is minimised until a step gains under 3 meV, or for at most 16 steps (twice, if those still gain over 30), in PBEsol from the ground state's orbitals, and then in each other functional from the last one's. That aims at the state which grows out of the ground state, though where the hole pulls an empty level down, electrons can drift into it. Charges are Bader's, from critic2, and count the hole's own. They're only a rough guide to a shift, since a hole makes its atom's basin swell, and the border between two atoms of one element moves easily. So a species' gain of Bader electrons overstates what the hole draws from the slab, most of all where its atom is bonded to the surface. A bond here is a distance within about 0.4 Å of the sum of two covalent radii.", "scale": "The calculation gives only differences, so each functional is made to match one measured line of each element, which no shift depends on: B 1s at 199.98 eV in BCl3 gas (as given by Beach, 1985); Cl 2p3/2 at 207.39 eV in HCl gas (as given by Beach, 1985); Zn 2p3/2 at 1021.8 eV from the Fermi level in zinc (as given by the X-Ray Data Booklet), with HSE06 made to match r²SCAN on ZnMe2 gas instead; O 1s at 539.9 eV in H2O gas (as given by Ozaki et al., 2016); Ga 2p3/2 at 1116.4 eV from the Fermi level in gallium (as given by the X-Ray Data Booklet), with HSE06 made to match r²SCAN on GaMe3 gas instead; In 3d5/2 at 443.9 eV from the Fermi level in indium (as given by the X-Ray Data Booklet), with HSE06 made to match r²SCAN on InMe3 gas instead. ", "known_errors": "Our lab check was on OH, water and small molecules on oxides, half of them on TiO₂. r²SCAN missed 14 measured shifts between two lines of one element in one sample by 0.30 eV on average, or 11% of their mean size (HSE06 by 0.31 eV and PBEsol by 0.29 eV), and by 1.1 at most, and had the right sign in 14 of the 14 of 0.2 eV or more. It missed 4 distances between lines of unlike elements by 0.34 eV on average, or 0.16% (HSE06 by 0.26 eV and PBEsol by 0.53 eV), and by 0.5 at most. That met our own marks. It had no case like this one, with such a species on this sort of substrate, so these values' errors may be larger. The scale of Zn, Ga and In is set in a metallic crystal, and carries over to other materials less well. On such scales r²SCAN's binding energies of gases were off from measurements by -0.1 to +0.1 eV for Sn, -1.2 to -0.3 eV for Ti, -1.1 to -0.3 eV for Cr, +0.3 to +0.4 eV for Fe and +0.2 to +0.9 eV for Co (at most 0.3%), and no other element was tested. A distance between such a line and another element's has that error too, and shifts between like compounds should be surer. On the molecules by which we chose the PAW files, r²SCAN's shifts differed on average from those of all-electron PySCF, whose whole core relaxes, by 0.10 eV for B (3%; 5 molecules; 0.12 eV in the final-state part alone), 0.09 eV for Cl (3%; 7 molecules; 0.03 eV in the final-state part alone), 0.14 eV for Zn (6%; 3 molecules; 0.29 eV in the final-state part alone), 0.03 eV for O (2%; 8 molecules; 0.05 eV in the final-state part alone), 0.04 eV for Ga (2%; 4 molecules; 0.29 eV in the final-state part alone) and 0.04 eV for In (2%; 3 molecules; 0.08 eV in the final-state part alone). In tests on a few insulators and semiconductors, a line moved by 0.03 eV on average and 0.16 at most with the holes twice as far apart, at the same coverage (21 holes, in PBEsol); by 0.03 eV on average and 0.10 at most with a thicker slab (9 holes, in PBEsol); by 0.01 eV on average and 0.08 at most with a finer k-mesh (15 holes, in PBEsol); by 0.03 eV on average and 0.13 at most with a cutoff of 600 eV and exact projectors (9 holes, in r²SCAN). Between our thin slabs of one compound, the distance of the substrate's own lines from each other varies by up to about 0.4 eV (0.7 in SrTiO₃). No shift of a surface species from a free molecule was checked against measurements, and such a one also has the error of the face's vacuum level. The lines are for this coverage, and include the field of the species in the other cells. In three PBEsol tests outside metals, a quarter of the coverage moved a line by 0.14 to 0.37 eV, or 14 to 27% of the species' change to the vacuum level. A line also depends on its structure: bonds 0.02 Å shorter moved one molecule's Hf 4f by 0.22 eV.", "substrate": {"about": "Its own lines are of a hole on one atom near the clean slab's middle, which is only 5 Å under its outermost atoms, moved by their initial-state shifts to the mean of that element's atoms there.", "binding_energy_eV": {"In 3d5/2": {"r²SCAN": 450.38, "HSE06": 450.5, "PBEsol": 450.19}, "Ga 2p3/2": {"r²SCAN": 1123.01, "HSE06": 1123.15, "PBEsol": 1122.76}, "Zn 2p3/2": {"r²SCAN": 1027.16, "HSE06": 1027.3, "PBEsol": 1027.0}, "O 1s": {"r²SCAN": 536.04, "HSE06": 536.05, "PBEsol": 536.09}}, "standard_deviation_of_those_atoms'_levels_in_r²SCAN_eV": {"In": 0.25, "Ga": 0.2, "Zn": 0.23, "O": 0.27}, "electronic_permittivity_in_the_slab's_middle_in_r²SCAN": 4.1, "change_of_the_vacuum_level_from_the_clean_face's_in_r²SCAN_eV": 0.06}, "lines": [{"line": "B 1s", "atom": "B1", "which_is": "B in BCl2, bonded to 2 Cl, and to O of the surface", "atoms_like_it_with_itself": 1, "bond_lengths_ang": {"Cl": [1.74, 1.9], "surface O": [1.3]}, "height_over_the_clean_face's_outermost_heavy_atom_ang": 1.2, "binding_energy_eV": {"r²SCAN": 198.93, "HSE06": 198.98, "PBEsol": 198.81}, "shifts": [{"from": "free BCl3's B bonded to 3 Cl", "eV": {"r²SCAN": -1.05, "HSE06": -1.0, "PBEsol": -1.17}, "initial-state_part_in_r²SCAN_eV": -0.21, "final-state_part_in_r²SCAN_eV": -0.84}], "in_r²SCAN": {"bader_charge_without_and_with_the_hole_e": [2.15, 1.25], "species'_gain_of_bader_electrons_with_the_hole": 0.57, "correction_for_the_hole's_images_already_included_eV": 3.04}}, {"line": "Cl 2p3/2", "atom": "Cl2", "which_is": "Cl, bonded to Ga of the surface", "atoms_like_it_with_itself": 1, "bond_lengths_ang": {"surface Ga": [2.13]}, "height_over_the_clean_face's_outermost_heavy_atom_ang": -0.1, "binding_energy_eV": {"r²SCAN": 204.75, "HSE06": 204.79, "PBEsol": 204.68}, "shifts": [{"from": "free BCl3's Cl bonded to B", "eV": {"r²SCAN": -2.12, "HSE06": -2.1, "PBEsol": -2.18}, "initial-state_part_in_r²SCAN_eV": -0.56, "final-state_part_in_r²SCAN_eV": -1.56}], "in_r²SCAN": {"bader_charge_without_and_with_the_hole_e": [-0.57, 0.12], "species'_gain_of_bader_electrons_with_the_hole": 0.27, "correction_for_the_hole's_images_already_included_eV": 2.79}}, {"line": "Cl 2p3/2", "atom": "Cl3", "which_is": "Cl in BCl2, bonded to B, and to Zn of the surface", "atoms_like_it_with_itself": 1, "bond_lengths_ang": {"B": [1.9], "surface Zn": [2.52]}, "height_over_the_clean_face's_outermost_heavy_atom_ang": 0.5, "binding_energy_eV": {"r²SCAN": 206.06, "HSE06": 206.14, "PBEsol": 205.93}, "shifts": [{"from": "free BCl3's Cl bonded to B", "eV": {"r²SCAN": -0.81, "HSE06": -0.76, "PBEsol": -0.94}, "initial-state_part_in_r²SCAN_eV": 0.72, "final-state_part_in_r²SCAN_eV": -1.53}], "in_r²SCAN": {"bader_charge_without_and_with_the_hole_e": [-0.69, 0.01], "species'_gain_of_bader_electrons_with_the_hole": 0.2, "correction_for_the_hole's_images_already_included_eV": 2.96}}, {"line": "Cl 2p3/2", "atom": "Cl4", "which_is": "Cl in BCl2, bonded to B", "atoms_like_it_with_itself": 1, "bond_lengths_ang": {"B": [1.74]}, "height_over_the_clean_face's_outermost_heavy_atom_ang": 2.8, "binding_energy_eV": {"r²SCAN": 205.91, "HSE06": 205.96, "PBEsol": 205.82}, "shifts": [{"from": "free BCl3's Cl bonded to B", "eV": {"r²SCAN": -0.97, "HSE06": -0.93, "PBEsol": -1.04}, "initial-state_part_in_r²SCAN_eV": -0.01, "final-state_part_in_r²SCAN_eV": -0.96}], "in_r²SCAN": {"bader_charge_without_and_with_the_hole_e": [-0.68, 0.07], "species'_gain_of_bader_electrons_with_the_hole": 0.2, "correction_for_the_hole's_images_already_included_eV": 3.23}}, {"line": "Zn 2p3/2", "atom": "Zn5", "which_is": "surface Zn bonded to 3 O, and to Cl of the species", "atoms_like_it_with_itself": 1, "bond_lengths_ang": {"O": [1.9, 1.91, 1.98], "species Cl": [2.52]}, "height_over_the_clean_face's_outermost_heavy_atom_ang": -1.7, "binding_energy_eV": {"r²SCAN": 1027.68, "HSE06": 1027.84, "PBEsol": 1027.51}, "shifts": [{"from": "the substrate's own line", "eV": {"r²SCAN": 0.52, "HSE06": 0.55, "PBEsol": 0.51}, "initial-state_part_in_r²SCAN_eV": 0.43, "final-state_part_in_r²SCAN_eV": 0.09}], "in_r²SCAN": {"bader_charge_without_and_with_the_hole_e": [1.29, 1.87], "correction_for_the_hole's_images_already_included_eV": 2.66}}, {"line": "O 1s", "atom": "O6", "which_is": "surface O bonded to Ga, and to B of the species", "atoms_like_it_with_itself": 1, "bond_lengths_ang": {"Ga": [1.83], "species B": [1.3]}, "height_over_the_clean_face's_outermost_heavy_atom_ang": 0.5, "binding_energy_eV": {"r²SCAN": 537.78, "HSE06": 537.8, "PBEsol": 537.77}, "shifts": [{"from": "the substrate's own line", "eV": {"r²SCAN": 1.74, "HSE06": 1.76, "PBEsol": 1.68}, "initial-state_part_in_r²SCAN_eV": 0.58, "final-state_part_in_r²SCAN_eV": 1.16}], "in_r²SCAN": {"bader_charge_without_and_with_the_hole_e": [-1.45, -0.84], "correction_for_the_hole's_images_already_included_eV": 2.96}}, {"line": "Ga 2p3/2", "atom": "Ga7", "which_is": "surface Ga bonded to 3 O, and to Cl of the species", "atoms_like_it_with_itself": 1, "bond_lengths_ang": {"O": [1.81, 1.85, 1.88], "species Cl": [2.13]}, "height_over_the_clean_face's_outermost_heavy_atom_ang": -1.9, "binding_energy_eV": {"r²SCAN": 1123.33, "HSE06": 1123.44, "PBEsol": 1123.07}, "shifts": [{"from": "the substrate's own line", "eV": {"r²SCAN": 0.31, "HSE06": 0.29, "PBEsol": 0.31}, "initial-state_part_in_r²SCAN_eV": 0.15, "final-state_part_in_r²SCAN_eV": 0.16}], "in_r²SCAN": {"bader_charge_without_and_with_the_hole_e": [1.79, 2.16], "correction_for_the_hole's_images_already_included_eV": 2.64}}], "agreement_of_the_functionals": {"shifts_whose_sign_they_agree_on": 7, "shifts_whose_sign_they_disagree_on": 0, "their_mean_span": "0.10 eV, or 9% of the shifts' mean size"}, "clean_face's_top_atoms'_binding_energies_in_r²SCAN_eV": ["Ga bonded to 4 O, 2.5 Å deep: 1122.68", "Ga bonded to 4 O, 1.2 Å deep: 1123.17", "Zn bonded to 3 O, 3.0 Å deep: 1027.48", "Zn bonded to 3 O, 1.9 Å deep: 1028.13", "O bonded to Ga and In, 0.0 Å deep: 535.19", "O bonded to 2 Ga and Zn, 3.1 Å deep: 536.43", "O bonded to Zn and 2 Ga, 0.9 Å deep: 537.14", "O bonded to Ga, Zn and In, 2.0 Å deep: 536.06", "O bonded to Ga, Zn and In, 2.1 Å deep: 536.50", "O bonded to 3 Ga, 2.8 Å deep: 535.98", "O bonded to 3 Ga, 1.5 Å deep: 537.15", "O bonded to 2 Ga, 0.4 Å deep: 535.70"], "structure": {"about": "In Å, with z along the outward normal. The atoms with lines are numbered, and the rest of the species and the slab's nearest atoms follow.", "cell_ang": [[10.829, 0.0, 0.0], [0.318, 10.751, 0.0], [0.0, 0.0, 25.0]], "atoms": ["B1 0.00 0.00 0.00", "Cl2 -2.78 0.99 -1.30", "Cl3 1.04 1.43 -0.68", "Cl4 -0.49 0.29 1.64", "Zn5 1.04 2.57 -2.94", "O6 -0.21 -1.07 -0.70", "Ga7 -1.65 0.92 -3.11", "O -0.76 2.44 -3.55", "Ga 0.35 -1.54 -2.37", "O -2.63 0.34 -4.56", "O -0.43 -0.44 -3.54", "O 1.42 4.41 -3.16", "O 2.36 1.32 -3.72", "Ga -1.25 -0.68 -5.39", "O 2.21 -1.47 -2.26", "Ga 1.90 1.08 -5.49", "Zn -4.49 0.26 -4.24", "O 0.90 7.39 -2.70", "O 1.99 2.85 -6.03", "In 2.69 4.57 -4.89", "In -1.57 3.76 -4.96", "Ga 0.30 5.84 -3.50", "O 5.04 0.52 -2.88", "Zn 4.42 2.18 -3.52", "Zn 3.36 -0.18 -2.78", "O 4.24 4.01 -3.53"]}, "run_times": ["the ground state of a slab in VASP, in PBEsol and then r²SCAN and then HSE06, with its answer to a field (97 atoms): 1,690 s on 16 vCPUs (AMD EPYC).", "a core hole of a slab in VASP, in PBEsol and then r²SCAN and then HSE06, 7 runs (97 atoms): 830 to 1,203 s each on 16 vCPUs (AMD EPYC, Intel Xeon)."]}